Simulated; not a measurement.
{"formula": "Ba6P2NF3", "space_group": "C2/m", "property": "orbital make-up of the electronic states", "method": {"name": "r²SCAN+rVV10, with Löwdin's projections of the states", "program": "our DFT code", "known_error": "In our tests on 61 crystals, our DFT code and VASP agreed within 0.05 eV on a centre and 1 point on a share nine times in ten, but another choice of orbitals often changes a share by 10 to 60% of itself, and typically moves a centre by 0.1 eV, or by 0.3 for an early metal's d and 0.7 for a metal's p."}, "notes": ["Our DFT code projects the states on free atoms' orbitals, made orthogonal by Löwdin's method, and our own script averages over energy, so counts and shares are approximate.", "A shell's centre is the mean energy of the middle 80% of its filled states, over all its element's atoms, and its marks are the means around their 10% and 90% points. Its count includes its share of the bonds, so a formally empty shell has one too.", "What a shell has below the lowest energy that is counted, as in the 2s bands of N, O and F, is left out, so its count can be short.", "Energies are from the valence-band top, and states are counted down to −12 eV, or −17 for Ba 5p. A shell may have gaps between its marks, so its centre is a mean and needn't be a level. Weight in a distant band can pull a mark far out, and the centre too.", "The shares of the highest filled and the lowest empty state are means over any states that are degenerate with them. Those within 0.3 eV can differ, since a flatter band nearby can outweigh that state.", "The rest of the states lies in shells that aren't named, such as most elements' outer s, or in no orbital, as between the atoms. Most metals' empty p shells aren't projected on, so their neighbours' counts and shares take in part of that weight.", "The empty d shell of Ba is projected on for the shares, and not for the counts.", "The d shell of Ba is wide enough to take in part of the neighbours' states, so its weight in the filled states can be too high.", "These states are calculated without spin–orbit coupling, which would split Ba 5p.", "The remaining notes are on the crystal's structure and ground state.", "The gap in r²SCAN+rVV10 is typically 20 to 30% too narrow, by our tests."], "values": {"filled_shells": {"Ba 5p": {"electrons_per_atom": 6.0, "centre_eV": -12.86, "lower_mark_eV": -13.4, "upper_mark_eV": -12.1}, "P 3p": {"electrons_per_atom": 4.8, "centre_eV": -0.55, "lower_mark_eV": -1.0, "upper_mark_eV": -0.1}, "N 2p": {"electrons_per_atom": 4.7, "centre_eV": -0.68, "lower_mark_eV": -1.1, "upper_mark_eV": -0.4}, "F 2p": {"electrons_per_atom": 5.7, "centre_eV": -5.52, "lower_mark_eV": -5.7, "upper_mark_eV": -5.3}}, "shares_within_0.3_eV_of_the_valence_band_top_percent": {"P 3p": 66, "Ba 5d": 24, "N 2p": 3, "F 2p": 1, "the rest": 5}, "shares_within_0.3_eV_of_the_conduction_band_bottom_percent": {"Ba 5d": 94, "P 3p": 1, "F 2p": 1, "the rest": 4}, "shares_of_the_highest_filled_state_percent": {"P 3p": 70, "Ba 5d": 25, "F 2p": 1, "the rest": 4}, "shares_of_the_lowest_empty_state_percent": {"Ba 5d": 96, "F 2p": 1, "the rest": 3}}, "structure": {"cell": {"a": 7.515, "b": 13.47, "c": 6.945, "beta": 108.73}, "sites": [["Ba", "4i", 0.2416, 0, 0.7617], ["Ba", "8j", 0.2191, 0.1458, 0.2475], ["P", "4g", 0, 0.3269, 0], ["N", "2a", 0, 0, 0], ["F", "2d", 0, 0.5, 0.5], ["F", "4h", 0, 0.1253, 0.5]], "relaxed_in": "r²SCAN+rVV10", "starting_structure": "a calculated one from the Alexandria database"}, "ground_state": {"method": "r²SCAN+rVV10", "program": "our DFT code", "energy_above_hull_meV_per_atom": 88, "magnetic_order": "none"}, "notes_on_the_results": {"notes": ["The highest energy at which Ba 5p holds most of the states is −12.47 eV, and the next band begins 1.70 eV above that."]}, "run_times": {"this_property": ["Our DFT code, r²SCAN+rVV10 single point with density of states, 2 runs (12 atoms, 4×4×4 k-mesh, 9×9×9 k-mesh for the density of states): 35 to 39 s each on 16 vCPUs (AMD EPYC).", "Of these, the runs added for the analysis of the shells (methods run: r²SCAN+rVV10) used 9.3 vCPU-minutes.", "Of these, the runs added for the analysis of the band edges (methods run: r²SCAN+rVV10) used 10 vCPU-minutes.", "A calculation may also rest on runs that weren't added for it."]}}